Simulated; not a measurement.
{"formula": "AgCu2ThCl8", "space_group": "P-1", "property": "refractive index and optical absorption", "method": {"name": "r²SCAN+rVV10 by independent particles, moved to HSE06's gap, without excitons, local fields, phonons or spin–orbit coupling", "program": "dft", "known_error": "We have no test on magnets, and in our tests on 54 other crystals with direct gaps over 1.2 eV, it missed the refractive index measured below the gap by 3% on average."}, "notes": ["The onsets share the error of HSE06's gap. In our tests on 44 magnetic insulators of 3d metals, HSE06 missed the measured gap, mostly an edge of absorption, by 0.7 eV on average, and was usually too wide.", "The remaining notes are on the crystal's structure and ground state.", "r²SCAN binds monovalent Cu in halides too weakly against divalent Cu and the metal, by 0.3 to 0.5 eV for each Cu atom in our tests against measurement. So it makes the real CuCl, CuBr and CuI unstable, and halides with less Cu too stable.", "Without a U, the gap in r²SCAN+rVV10 of a compound with moments on an open d shell can be several times too narrow.", "r²SCAN+rVV10 can choose the wrong magnetic order, or give one to a crystal that really has none."], "caution": "Some of these results are doubtful; see the notes after them.", "structure": {"cell": {"a": 6.215, "b": 6.68, "c": 8.033, "alpha": 72.15, "beta": 89.07, "gamma": 72.85}, "sites": [["Ag", "1a", 0, 0, 0], ["Cu", "2i", 0.4274, 0.3738, 0.1645], ["Th", "1b", 0, 0, 0.5], ["Cl", "2i", 0.089, 0.2335, 0.6907], ["Cl", "2i", 0.094, 0.2692, 0.1926], ["Cl", "2i", 0.4333, 0.7416, 0.5497], ["Cl", "2i", 0.43, 0.7295, 0.0653]], "relaxed_in": "r²SCAN+rVV10", "starting_structure": "a calculated one from the Alexandria database"}, "values": {"refractive_index_at_long_wavelengths": 2.16, "electronic_permittivity": 4.69, "refractive_index_at_589_nm": 1.83, "refractive_index_at_589_nm_by_polarisation": {"at 48° from c": 1.77, "at 53° from b": 1.79, "at 44° from c": 1.94}, "birefringence_at_long_wavelengths": 0.421, "birefringence_at_589_nm": 0.17, "abbe_number": null, "onset_of_direct_absorption_at_1_per_μm_eV": 0.98, "onset_above_band_gap_eV": 0.0, "onset_of_direct_absorption_at_10_per_μm_eV": 1.06, "direct_absorption_at_589_nm_per_μm": 0.65, "efficiency_of_an_ideal_solar_cell_0.5_μm_thick_by_direct_absorption_percent": 24.3}, "ground_state": {"method": "r²SCAN+rVV10", "program": "dft", "energy_above_hull_meV_per_atom": 64, "magnetic_order": "antiferromagnetic"}, "notes_on_the_results": {"notes": ["Every transition is moved up by 0.55 eV, which makes the least direct gap 0.98 eV, as in HSE06. That is also its band gap.", "The transition across r²SCAN+rVV10's least direct gap is weak: its Kane energy 2|p|²/m is 0.03 eV, as a mean over polarisations. No transition at that point up to 3.0 eV higher has a mean Kane energy of 1 eV. But absorption is strong just above that gap, so the transition across the least direct gap doesn't describe the edge.", "Some polarisation reaches 1 per μm at 0.98 eV, and at 1.19 eV all of them do, a spread of 0.20 eV. The first polarisation lies at 33° from c and the last at 43° from c, 64° apart.", "Up to 8 eV, the mean ε₂, smoothed by 0.1 eV, has peaks of 5.0 at 1.1 eV, 0.35 at 3.5 eV and 1.7 at 4.8 eV.", "Light of 589 nm lies above the direct gap, so the index there is the real part of a complex one, which we haven't tested and which can change fast with the wavelength. The mean index rises by 0.1530 from 656 to 486 nm, for an Abbe number of 5.5, which doesn't count, since the crystal absorbs at or near those wavelengths.", "Sunlight (AM1.5G) offers 49.2 mA/cm² above the band gap of 0.98 eV, of which a film 500 nm thick on a mirror, with no reflection at its front, absorbs 38.3. With only the radiative loss of a perfect absorber with that gap, a film's efficiency would be 24.3%. That is as uncertain as the absorption near the edge.", "The shift exceeds the gap that it corrects, so the strength of the absorption near the edge is uncertain. Where that absorption is strong, the index is uncertain too, even at long wavelengths. In a magnet one shift for all transitions is crude, and those within an ion's own shell, which colour many such crystals, are missing.", "The remaining notes are on the crystal's structure and ground state.", "The crystal's relaxation moved far from the starting structure."]}, "run_times": {"this_property": ["HSE06 single point with band energies, 2 runs (24 atoms, 12 k-points, bands at 6 k-points, spin-polarised): 48 to 90 s each on 32 vCPUs.", "PBEsol+U single point, 2 runs (24 atoms, 6 k-points, spin-polarised): 23 to 37 s each on 4 vCPUs (Intel Xeon).", "PBEsol+U search for the lowest filling of the orbitals (24 atoms, 6 k-points, spin-polarised, light settings): 51 s on 4 vCPUs (Intel Xeon).", "r²SCAN+rVV10 single point with independent-particle optics (24 atoms, 72 k-points, 259 bands, k·p interpolation between the k-points, spin-polarised): 1.9 min on 16 vCPUs (AMD EPYC).", "r²SCAN+rVV10 single point with independent-particle optics (24 atoms, 72 k-points, 1 k-point for the optics, 55 empty bands, spin-polarised): 2.8 min on 16 vCPUs (Intel Xeon).", "Together these used 2.6 vCPU-hours."]}}